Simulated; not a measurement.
{"subject": "Diffusion of one Si adatom on Mo(100)", "series": ["Adatoms on Mo(100), in which the adatom changes", "Si adatoms on metals' bcc (100) faces, in which the substrate's metal changes"], "substrate": "The cell has Mo₉₆ and one adatom, in 12.52 × 12.52 Å at 90°, and is 23.3 Å high. It was cut from the bcc crystal (a = 3.130 Å in PBEsol), and its lowest 32 atoms are held. The clean slab was relaxed in each semilocal method, also from one random shake, which found nothing lower by over 0.02 eV. No other reconstruction was tried, whatever the real face does.", "method": {"PBEsol": "Plane-wave PAW in the DFT code, with a cutoff of 420 eV (the middle of a smooth one), 3 × 3 k-points centred on Γ, Gaussian smearing of 0.15 eV extrapolated to zero, and a dipole correction. Sites and saddles were run without spin, unless a test of each found a lower magnetic state. Each site and saddle is converged to 0.03 eV/Å on DFT's own forces, and each saddle's DFT curvature along its path is negative or nearly zero, unless a doubt says otherwise. Forces had an SCF tolerance of 1e-6 eV an atom, which is looser than the default. Each energy had the default, and the program's search for lower electronic states. In a magnetic slab that search keeps the order of the slab's moments.", "r²SCAN+rVV10": "Converged in the same way at its own lattice constant (+0.4%), with a cutoff of 450 eV. Its points began at PBEsol's, and it had no search of its own for other sites or paths.", "RPBE": "Converged in the same way at its own lattice constant (+1.4%), with a cutoff of 420 eV. Its points began at PBEsol's, and it had no search of its own for other sites or paths.", "search": "The learned potential PET-MAD-S v1.6.0, corrected to this case's 74 PBEsol points, proposed the structures. From 9 unlike places it found 1 site and traced 2 paths between sites, and 4 exchanges with one surface atom, of which DFT followed the lowest if it came within about 0.6 eV of the hops. Every energy here is DFT's, but which sites a saddle joins, and the stability of each point in other directions, rest on that corrected potential.", "left_out": "The energies have no zero-point or thermal part, and no spin–orbit coupling. The cell is neutral, and the surface has no defects but those named."}, "known_errors": ["Against 87 measured barriers on flat faces, mostly of metals, r²SCAN+rVV10's median error is 26% (0.08 eV), more often too high than too low, which misses our mark of 20%. Between cases that share an adatom or a substrate and differ by over 0.1 eV, it has the right order in 169 of 186 pairs, with a mean error of 47% of the mean difference. The measurements have errors too, and those of different laboratories sometimes differ severalfold. On the 67 that all three have, the median errors are 25% in r²SCAN+rVV10, 26% in PBEsol and 19% in RPBE.", "Against 26 measured adsorption energies of metal atoms, nearly all on metals, r²SCAN+rVV10's median error is 26% (0.53 eV; always guessing the measured median gives 15%), and it binds too strongly in 21. That misses our mark of 10%.", "A harder search from other starts, begun on another potential, was made for 24 random cases of this sort. It changed none of 31 barriers by over 0.03 eV, and 2 more had a value in only one of the searches. Rearranged structures are only met by chance, and it met one over 0.1 eV below the usual search's lowest in 1 of those cases. In one its lowest site was 1.6 eV (20%) higher.", "In 15 random cases on flat metals, two more layers with a finer k-mesh and more vacuum changed barriers by a mean of 0.01 eV (2% of their mean size) and at most 0.03 eV, and adsorption energies by a mean of 0.04 eV (1% or less of their mean size) and at most 0.14 eV. In 1 case the larger cell gave no barrier. In one more the two cells' lowest sites were unlike structures, 2.8 eV apart.", "In 11 random cases on flat metals, a wider cell changed barriers by a mean of 0.01 eV (3% of their mean size) and at most 0.07 eV, and adsorption energies by a mean of 0.04 eV (1% of their mean size) and at most 0.11 eV. In one more the two cells' lowest sites were unlike structures, 1.1 eV apart."], "meanings": "An adsorption energy is from the clean slab and the free atom, and is negative where the atom binds. A barrier for hopping is the highest saddle on the lowest route that was found from the adatom's lowest site to a copy of it, less that site's energy. A structure counts as rearranged, and not as a site, if an atom of the slab has left its place, or if the adatom lies over 2 Å below where it would touch the slab from above (by covalent radii). In an exchange the adatom takes a surface atom's place, and that atom becomes the adatom. Its barrier also counts from the lowest site.", "doubts": ["Some of these results are doubtful; see the notes after them."], "energies_eV": {"barrier for hopping, in the easiest direction": {"PBEsol": 1.568, "r²SCAN+rVV10": 1.653, "RPBE": 1.524}, "barrier for hopping, in any other direction": {"PBEsol": 2.098, "r²SCAN+rVV10": 1.992, "RPBE": 1.879}, "barrier for exchange with a surface atom": {"PBEsol": 1.895, "r²SCAN+rVV10": 2.012, "RPBE": 1.806}, "adsorption energy": {"PBEsol": -7.209, "r²SCAN+rVV10": -6.967, "RPBE": -6.25}, "energy after an exchange, from the adatom's lowest site": {"PBEsol": 0.932}}, "agreement_between_methods": ["The barrier for hopping spans 0.129 eV among these 3 methods, or 8% of their mean size.", "The adsorption energy spans 0.959 eV among these 3 methods, or 14% of their mean size.", "Of the easiest hop and exchange, the easiest hop is lower in PBEsol, r²SCAN+rVV10 and RPBE.", "They agree on the sign of each energy that more than one of them gives."], "rates_per_second": {"about": "At 25, 100, 250 and 400 °C, for crossing one copy of that saddle from the site that its barrier counts from, by transition-state theory with no tunnelling or recrossing. Every method takes PBEsol's prefactors, which treat the adatom alone, on a held slab, as a quantum harmonic oscillator. The prefactors haven't been checked against measurements, and an error of 0.1 eV in a barrier changes a rate 49-fold at 25 °C and 5.6-fold at 400 °C.", "hopping, in the easiest direction": {"prefactor": "8.5e12, 8.3e12, 8.2e12, 8.2e12 (from vibrations of 8.7, 8.7 and 9.2 THz at the site, and 7.2 and 12.0 THz across the saddle)", "PBEsol": "2.7e-14, 5.5e-9, 6.5e-3, 1.5e1", "r²SCAN+rVV10": "9.7e-16, 3.9e-10, 9.8e-4, 3.4e0", "RPBE": "1.5e-13, 2.2e-8, 1.7e-2, 3.2e1", "fastest_over_slowest": "1.5e2, 55, 17, 9.2"}, "hopping, in any other direction": {"prefactor": "1.1e13, 1.0e13, 9.9e12, 9.7e12 (from vibrations of 8.7, 8.7 and 9.2 THz at the site, and 8.0 and 9.1 THz across the saddle)", "PBEsol": "3.6e-23, 4.7e-16, 6.1e-8, 1.9e-3", "r²SCAN+rVV10": "2.2e-21, 1.3e-14, 6.4e-7, 1.2e-2", "RPBE": "1.8e-19, 4.3e-13, 7.8e-6, 8.3e-2", "fastest_over_slowest": "5.0e3, 9.1e2, 1.3e2, 44"}, "exchange with a surface atom": {"prefactor": "8.5e12, 8.3e12, 8.2e12, 8.2e12 (assumed to be that for hopping in the easiest direction, so these rates may be tenfold off or more)", "PBEsol": "7.9e-20, 2.1e-13, 4.6e-6, 5.3e-2", "r²SCAN+rVV10": "8.3e-22, 5.6e-15, 3.4e-7, 7.1e-3", "RPBE": "2.5e-18, 3.4e-12, 3.3e-5, 2.5e-1", "fastest_over_slowest": "3.0e3, 6.1e2, 96, 35"}}, "routes_in_PBEsol": {"barrier for hopping, in the easiest direction": "On the corrected potential the route has 2 moves, of 3.1 and 3.1 Å, and advances by (-3.1, 3.1) Å.", "barrier for hopping, in any other direction": "On the corrected potential the route has 2 moves, of 3.1 and 3.2 Å, and advances by (0.0, 6.3) Å.", "barrier for exchange with a surface atom": "On the corrected potential the Mo atom that is pushed out ends 4.5 Å from where the adatom was."}, "sites_and_saddles_in_PBEsol": {"lowest site": {"place": "a fourfold hollow", "nearest_neighbours_A": "1 Mo at 2.51, 2 Mo at 2.52, 1 Mo at 2.53, 1 Mo at 2.63", "height_over_the_clean_slab's_outermost_atom_A": 1.19, "most_displaced_atom_of_the_slab": "Mo, by 0.21 Å", "adatom's_Bader_charge_e": -0.47, "adatom's_Hirshfeld_moment_muB": 0.0, "change_in_the_work_function_eV": 0.02, "atoms_around_the_adatom_A": "Si 0.00 0.00 0.00; Mo 1.58 1.57 -1.17; Mo 1.55 -1.62 -1.15; Mo -1.62 1.55 -1.15; Mo -1.59 -1.59 -1.16; Mo -0.02 -0.02 -2.63; Mo -0.02 3.12 -2.60; Mo 3.12 -0.02 -2.60; Mo -3.14 -0.02 -2.60; Mo -0.02 -3.14 -2.60"}, "saddle of the hop in the easiest direction": {"energy_over_the_lowest_site_eV": 1.568, "place": "a bridge", "nearest_neighbours_A": "2 Mo at 2.39, 2 Mo at 2.73", "height_over_the_clean_slab's_outermost_atom_A": 0.94, "most_displaced_atom_of_the_slab": "Mo, by 0.60 Å", "adatom's_Bader_charge_e": -0.3, "adatom's_Hirshfeld_moment_muB": 0.0, "change_in_the_work_function_eV": 0.07, "adatom's_rough_share_of_the_motion_along_the_path": 0.86, "atoms_around_the_adatom_A": "Si 0.00 0.00 0.00; Mo 2.26 0.00 -0.77; Mo -2.26 0.00 -0.77; Mo 0.00 1.53 -2.26; Mo 0.00 -1.53 -2.26; Mo 1.52 -2.97 -0.94; Mo -1.52 2.98 -0.95; Mo -1.51 -2.98 -0.95; Mo 1.52 2.98 -0.95"}, "saddle of the hop in another direction": {"energy_over_the_lowest_site_eV": 2.098, "place": "a bridge", "nearest_neighbours_A": "2 Mo at 2.40", "height_over_the_clean_slab's_outermost_atom_A": 1.74, "most_displaced_atom_of_the_slab": "Mo, by 0.30 Å", "adatom's_Bader_charge_e": -0.21, "adatom's_Hirshfeld_moment_muB": 0.0, "change_in_the_work_function_eV": 0.12, "adatom's_rough_share_of_the_motion_along_the_path": 0.91, "atoms_around_the_adatom_A": "Si 0.00 0.00 0.00; Mo 1.68 -0.10 -1.72; Mo -1.67 0.09 -1.72; Mo 0.02 1.56 -3.18; Mo -0.02 -1.56 -3.18; Mo 1.45 -2.91 -1.72; Mo -1.45 2.92 -1.73; Mo -1.45 -3.24 -1.74; Mo 1.45 3.24 -1.75"}, "saddle of the exchange": {"energy_over_the_lowest_site_eV": 1.895, "nearest_neighbours_A": "1 Mo at 2.49, 1 Mo at 2.50, 2 Mo at 2.59", "height_over_the_clean_slab's_outermost_atom_A": 0.65, "most_displaced_atom_of_the_slab": "Mo, by 1.41 Å, with its neighbours 1 Mo at 2.38, 1 Si at 2.50, 1 Mo at 2.58, 1 Mo at 2.59 Å", "adatom's_Bader_charge_e": -0.36, "adatom's_Hirshfeld_moment_muB": 0.0, "change_in_the_work_function_eV": 0.05, "adatom's_rough_share_of_the_motion_along_the_path": 0.55, "atoms_around_the_adatom_A": "Si 0.00 0.00 0.00; Mo -0.88 -0.88 -2.16; Mo 1.77 1.77 0.02; Mo 0.78 -2.38 -0.65; Mo -2.38 0.78 -0.65; Mo 2.27 -0.74 -1.98; Mo -0.74 2.27 -1.98; Mo -2.33 -2.33 -0.68; Mo 0.75 0.75 -3.66; Mo 2.38 2.38 -2.19; Mo 4.01 0.63 -0.58; Mo 0.63 4.01 -0.58"}, "end of the exchange": {"energy_over_the_lowest_site_eV": 0.932, "nearest_neighbours_A": "1 Mo at 2.62, 1 Mo at 2.64, 2 Mo at 2.67, 1 Mo at 2.69, 2 Mo at 2.96, 1 Mo at 3.03, 2 Mo at 3.04", "height_over_the_clean_slab's_outermost_atom_A": 0.03, "most_displaced_atom_of_the_slab": "Mo, by 2.52 Å, with its neighbours 1 Mo at 2.43, 2 Mo at 2.47, 1 Si at 2.62, 1 Mo at 2.88 Å", "place": "in the place of the atom that it pushed out", "adatom's_Bader_charge_e": -0.35, "adatom's_Hirshfeld_moment_muB": 0.0, "change_in_the_work_function_eV": -0.23, "atoms_around_the_adatom_A": "Si 0.00 0.00 0.00; Mo 1.59 1.59 1.35; Mo 1.52 1.52 -1.53; Mo 1.52 -1.64 -1.46; Mo -1.64 1.52 -1.46; Mo -1.60 -1.60 -1.45; Mo 0.04 2.96 0.01; Mo 2.96 0.04 0.01; Mo -0.05 -0.05 -3.03; Mo -3.03 -0.06 -0.06; Mo -0.06 -3.04 -0.06"}}, "clean_surface": {"work_function_eV": {"PBEsol": 4.1, "r²SCAN+rVV10": 4.1, "RPBE": 3.81}, "top_layer's_d_band_centre_from_the_Fermi_level_eV": {"PBEsol": {"Mo": -0.02}}, "largest_Hirshfeld_moment_of_an_atom_muB": {"PBEsol": 0.0, "r²SCAN+rVV10": 0.69, "RPBE": 0.0}}, "free_atom": {"moment_muB": {"PBEsol": 2.0, "r²SCAN+rVV10": 2.0, "RPBE": 2.0}}, "notes_on_the_results": {"doubts": ["At the end of the exchange an atom far from the adatom has moved by 0.4 Å, so its energy probably depends on the cell's size.", "The clean slab is magnetic in r²SCAN+rVV10 (up to 0.69 μB on an atom), but not in PBEsol and RPBE. That magnetism may be an error of the functional, which its values then carry."]}, "run_times": ["r²SCAN+rVV10 relaxation of a bulk metal in the DFT code (1 atoms): 9 s on 8 vCPUs (AMD EPYC).", "r²SCAN+rVV10 relaxation of a clean slab (96 atoms): 3,451 s on 16 vCPUs (AMD EPYC).", "PBEsol relaxation of a bulk metal in the DFT code (1 atoms): 7 s on 8 vCPUs (AMD EPYC).", "PBEsol relaxation of a clean slab, 2 runs (96 atoms): 278 to 531 s each on 16 vCPUs (AMD EPYC).", "search for sites and paths on the learned potential PET-MAD-S v1.6.0 (97 atoms): 377 s on 8 vCPUs (Intel Xeon).", "PBEsol single points that steer the search in the DFT code, 7 runs (97 atoms): 70 to 405 s each on 16 vCPUs (AMD EPYC, AMD EPYC 9755, Intel Xeon).", "search for sites and paths on the learned potential PET-MAD-S v1.6.0, corrected to the DFT points so far, 7 runs (97 atoms): 257 to 1,050 s each on 8 vCPUs (AMD EPYC, Intel Xeon).", "PBEsol points that settle a minimum, and its search for lower states, in the DFT code, 3 runs (97 atoms): 622 to 1,092 s each on 16 vCPUs (AMD EPYC, Intel Xeon).", "PBEsol points that settle a saddle, and its search for lower states, in the DFT code, 5 runs (97 atoms): 740 to 1,977 s each on 16 vCPUs (AMD EPYC, Intel Xeon).", "PBEsol single point of a clean slab, with the search for lower states, in the DFT code (96 atoms): 424 s on 16 vCPUs (AMD EPYC).", "PBEsol states of a free atom in the DFT code (1 atoms): 39 s on 8 vCPUs (AMD EPYC).", "PBEsol single points for the adatom's vibrations in the DFT code, 3 runs (97 atoms): 340 to 870 s each on 16 vCPUs (Intel Xeon).", "r²SCAN+rVV10 single point of a clean slab, with the search for lower states, in the DFT code (96 atoms): 1,305 s on 16 vCPUs (AMD EPYC).", "r²SCAN+rVV10 states of a free atom in the DFT code (1 atoms): 172 s on 8 vCPUs (AMD EPYC).", "r²SCAN+rVV10 points that settle a minimum, and its search for lower states, in the DFT code (97 atoms): 1,516 s on 32 vCPUs (Intel Xeon).", "r²SCAN+rVV10 points that settle a saddle, and its search for lower states, in the DFT code, 3 runs (97 atoms): 1,342 to 2,540 s each on 32 vCPUs (Intel Xeon).", "RPBE relaxation of a bulk metal in the DFT code (1 atoms): 7 s on 8 vCPUs (AMD EPYC).", "RPBE relaxation of a clean slab, 2 runs (96 atoms): 254 to 824 s each on 16 vCPUs (AMD EPYC).", "RPBE single point of a clean slab, with the search for lower states, in the DFT code (96 atoms): 613 s on 16 vCPUs (AMD EPYC).", "RPBE states of a free atom in the DFT code (1 atoms): 31 s on 8 vCPUs (AMD EPYC).", "RPBE points that settle a minimum, and its search for lower states, in the DFT code (97 atoms): 2,325 s on 16 vCPUs (Intel Xeon).", "RPBE points that settle a saddle, and its search for lower states, in the DFT code, 3 runs (97 atoms): 1,399 to 1,927 s each on 16 vCPUs (Intel Xeon).", "PBEsol points that settle a minimum, and its search for lower states, in the DFT code (97 atoms): 47 s on one H100.", "PBEsol points that settle a saddle, and its search for lower states, in the DFT code (97 atoms): 51 s on one H100.", "r²SCAN+rVV10 points that settle a saddle, and its search for lower states, in the DFT code (97 atoms): 146 s on one H100.", "RPBE points that settle a saddle, and its search for lower states, in the DFT code (97 atoms): 67 s on one H100."]}